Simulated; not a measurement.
{"formula": "La2CoCuGe4", "space_group": "Amm2", "property": "electric field gradients and quadrupole couplings", "method": {"name": "r²SCAN", "program": "dft", "known_error": "In our tests on 74 crystals, none a known magnet or with a U, 83 quadrupole couplings lay typically 10% from the measured ones, but small ones can be far off, and in four salts with nearly degenerate d orbitals Fe's Mössbauer splittings were mostly 1.6 to 3 times too large."}, "notes": ["The gradients are for atoms at rest. Vzz is the tensor's principal value of largest size. A coupling is the size of eQVzz/h, for the isotope's tabulated quadrupole moment Q (Stone, IAEA, INDC(NDS)-0833, 2021). A site's number counts its element's sites in the structure's order.", "The gradients are those of the magnetic state, whose order, uneven filling of the orbitals or slight distortion can give a site a gradient or an asymmetry that the structure's symmetry forbids. Where it makes a site's atoms differ, the largest is given. An NQR line leaves out the hyperfine field of that order, which would split it."], "caution": "Some of these results are doubtful; see the notes after them.", "structure": {"cell": {"a": 4.254, "b": 4.356, "c": 17.011}, "sites": [["La", "2a", 0, 0, 0], ["La", "2b", 0.5, 0, 0.217], ["Co", "2a", 0, 0, 0.7941], ["Cu", "2b", 0.5, 0, 0.433], ["Ge", "2a", 0, 0, 0.3576], ["Ge", "2a", 0, 0, 0.6564], ["Ge", "2b", 0.5, 0, 0.5725], ["Ge", "2b", 0.5, 0, 0.8582]], "relaxed_in": "r²SCAN", "starting_structure": "a guess, made by putting other elements into another crystal's structure, and relaxing or resizing it with learned potentials"}, "values": {"sites": {"La1": {"Vzz_1e21_V_per_m2": -2.34, "asymmetry": 0.21, "isotope": "139La", "quadrupole_coupling_size_MHz": 11.6, "highest_NQR_line_MHz": 2.48}, "La2": {"Vzz_1e21_V_per_m2": 4.05, "asymmetry": 0.7, "isotope": "139La", "quadrupole_coupling_size_MHz": 20.2, "highest_NQR_line_MHz": 4.1}, "Co": {"Vzz_1e21_V_per_m2": -1.0, "asymmetry": 0.4, "isotope": "59Co", "quadrupole_coupling_size_MHz": 10.1, "highest_NQR_line_MHz": 2.14}, "Cu": {"Vzz_1e21_V_per_m2": -0.5, "asymmetry": 0.47, "Vzz_axis": "along a", "isotope": "63Cu", "quadrupole_coupling_size_MHz": 2.64, "highest_NQR_line_MHz": 1.37}, "Ge1": {"Vzz_1e21_V_per_m2": -11.1, "asymmetry": 0.86, "isotope": "73Ge", "quadrupole_coupling_size_MHz": 52.5, "highest_NQR_line_MHz": 8.19}, "Ge2": {"Vzz_1e21_V_per_m2": 8.82, "asymmetry": 0.16, "isotope": "73Ge", "quadrupole_coupling_size_MHz": 41.8, "highest_NQR_line_MHz": 6.95}, "Ge3": {"Vzz_1e21_V_per_m2": 10.2, "asymmetry": 0.39, "isotope": "73Ge", "quadrupole_coupling_size_MHz": 48.2, "highest_NQR_line_MHz": 7.93}, "Ge4": {"Vzz_1e21_V_per_m2": 14.4, "asymmetry": 0.63, "isotope": "73Ge", "quadrupole_coupling_size_MHz": 68.1, "highest_NQR_line_MHz": 11.0}}}, "ground_state": {"method": "r²SCAN", "program": "dft", "energy_above_hull_meV_per_atom": 0, "magnetic_order": "antiferromagnetic"}, "notes_on_the_results": {"notes": ["At Cu, a coarser mesh of k-points changes the gradient by 10%.", "By Löwdin's projections, Cu's d orbitals hold 9.67 electrons, and dxy + dx²−y² − (dxz + dyz)/2 − dz² is 0.00, with z along the axis of Vzz. These counts move charge from anions to cations, so they compare only between sites with like neighbours, and to about 0.03 electron. A positive imbalance makes Vzz more positive, but uneven p orbitals, which aren't counted, often outweigh it.", "At La1, La2, Co, Ge1, Ge2, Ge3 and Ge4, a coarser mesh of k-points may change the gradient by up to a quarter, or by 0.04 × 10²¹ V/m² where it is small.", "Where the asymmetry is near 1, Vzz's sign and axis say little.", "The remaining notes are on the crystal's structure and ground state.", "Only some starts reach its moments, and DFT often gives such a metal moments that the real one lacks, so this one's may not be real."]}, "run_times": {"this_property": ["r²SCAN single point with electric field gradients, 2 runs (16 atoms, spin-polarised): 4.3 min (288 k-points) and 5.5 min (576 k-points) on 16 vCPUs (AMD EPYC).", "r²SCAN single point (16 atoms, 288 k-points, spin-polarised): 4.5 min on 16 vCPUs (AMD EPYC).", "Together these used 3.8 vCPU-hours."]}}